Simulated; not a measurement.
{"formula": "Rb2GeTeS2", "space_group": "C2/m", "property": "Bader charges", "method": {"name": "r²SCAN+rVV10, with Bader's analysis of the density", "program": "our DFT code", "known_error": "In our tests on over 100 crystals, our DFT code's and VASP's mean charges of an element differed by 0.01 e in the median, and by about 0.3 e at most, in perchlorates, where our DFT code's match a calculation with all the electrons."}, "notes": ["Sites are numbered by element in the order of the structure's list, and are given only where an element's atoms differ by 0.05 e or more.", "A Bader charge is not an oxidation state: in a salt it's usually smaller, and in an alloy it also counts how the atoms share the space.", "Our own script averages the atoms' charges, and gives any maximum of the density on a bond between two like atoms of a non-metal or metalloid to those atoms.", "The values leave out spin–orbit coupling.", "The remaining notes are on the crystal's structure and ground state.", "The gap in r²SCAN+rVV10 is typically 20 to 30% too narrow, by our tests."], "structure": {"cell": {"a": 13.689, "b": 7.109, "c": 10.054, "beta": 125.42}, "sites": [["Rb", "4i", 0.0725, 0, 0.3619], ["Rb", "4i", 0.2701, 0, 0.1462], ["Ge", "4i", 0.3832, 0, 0.8198], ["Te", "4i", 0.4012, 0, 0.5838], ["S", "4g", 0, 0.262, 0], ["S", "4i", 0.2082, 0, 0.7732]], "relaxed_in": "r²SCAN+rVV10", "starting_structure": "a calculated one from the Open Quantum Materials Database"}, "values": {"mean_charges_e": {"Rb": 0.82, "Ge": 1.13, "Te": -0.74, "S": -1.01}, "charges_of_unlike_sites_e": {"S1": -0.96, "S2": -1.06}, "mean_basin_volumes_Å3": {"Rb": 29.6, "Ge": 15.5, "Te": 51.5, "S": 36.6}}, "ground_state": {"method": "r²SCAN+rVV10", "program": "our DFT code", "energy_above_hull_meV_per_atom": 10, "magnetic_order": "none"}, "notes_on_the_results": {"notes": ["The remaining notes are on the crystal's structure and ground state.", "The crystal's relaxation began in space group P-1 with 12 atoms in the primitive cell, and ended within 0.03 Å of the higher symmetry of space group C2/m."]}, "run_times": {"this_property": ["Our DFT code, r²SCAN+rVV10 single point with Bader charges (12 atoms, 120 k-points): 44 s on 16 vCPUs (Intel Xeon)."]}}